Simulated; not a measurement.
{"formula": "C16H12BrClO2S", "space_group": "P-1", "property": "Bader charges", "method": {"name": "r²SCAN+rVV10, with Bader's analysis of the density", "program": "our DFT code", "known_error": "In our tests on over 100 crystals, our DFT code's and VASP's mean charges of an element differed by 0.01 e in the median, and by about 0.3 e at most, in perchlorates, where our DFT code's match a calculation with all the electrons."}, "notes": ["Sites are numbered by element in the order of the structure's list, and are given only where an element's atoms differ by 0.05 e or more.", "A Bader charge is not an oxidation state: in a salt it's usually smaller, and in an alloy it also counts how the atoms share the space.", "Our own script averages the atoms' charges, and gives any maximum of the density on a bond between two like atoms of a non-metal or metalloid to those atoms.", "The remaining notes are on the crystal's structure and ground state.", "In a crystal of molecules, the gap in r²SCAN+rVV10 was typically 35 to 45% narrower than by G₀W₀ in our tests."], "values": {"mean_charges_e": {"C": 0.03, "H": 0.07, "O": -1.24, "S": 1.41, "Br": -0.08, "Cl": -0.26}, "charges_of_unlike_sites_e": {"C1": 0.05, "C2": -0.17, "C3": 0.43, "C4": -0.11, "C5": -0.21, "C6": 0.01, "C7": -0.02, "C8": -0.02, "C9": 0.47, "C10": 0.02, "C11": 0.0, "C12": 0.02, "C13": -0.01, "C14": 0.03, "C15": 0.04, "C16": 0.0, "H1": 0.05, "H2": 0.04, "H3": 0.08, "H4": 0.09, "H5": 0.05, "H6": 0.08, "H7": 0.04, "H8": 0.08, "H9": 0.13, "H10": 0.07, "H11": 0.08, "H12": 0.08, "O1": -1.15, "O2": -1.33}, "mean_basin_volumes_Å3": {"C": 10.2, "H": 6.5, "O": 16.3, "S": 15.6, "Br": 36.3, "Cl": 31.1}}, "structure": {"cell": {"a": 6.066, "b": 9.886, "c": 12.494, "alpha": 83.83, "beta": 79.58, "gamma": 86.61}, "sites": [["C", "2i", 0.0065, 0.2258, 0.0017], ["C", "2i", 0.0148, 0.5558, 0.7842], ["C", "2i", 0.0336, 0.3197, 0.0725], ["C", "2i", 0.0414, 0.1515, 0.5692], ["C", "2i", 0.0547, 0.629, 0.5706], ["C", "2i", 0.113, 0.6599, 0.8301], ["C", "2i", 0.1757, 0.2057, 0.9014], ["C", "2i", 0.1671, 0.3238, 0.4251], ["C", "2i", 0.1769, 0.4801, 0.1452], ["C", "2i", 0.1787, 0.7981, 0.423], ["C", "2i", 0.1872, 0.8488, 0.9675], ["C", "2i", 0.2156, 0.2115, 0.4947], ["C", "2i", 0.2271, 0.6862, 0.4941], ["C", "2i", 0.3059, 0.7349, 0.8006], ["C", "2i", 0.3385, 0.8275, 0.8716], ["C", "2i", 0.3484, 0.5782, 0.1477], ["H", "2i", 0.1192, 0.1347, 0.8522], ["H", "2i", 0.2111, 0.3019, 0.8512], ["H", "2i", 0.2217, 0.9235, 0.0191], ["H", "2i", 0.3013, 0.3752, 0.3688], ["H", "2i", 0.2832, 0.6522, 0.2056], ["H", "2i", 0.3113, 0.8451, 0.363], ["H", "2i", 0.3349, 0.165, 0.9235], ["H", "2i", 0.3862, 0.1709, 0.4912], ["H", "2i", 0.3963, 0.6423, 0.4882], ["H", "2i", 0.401, 0.6302, 0.0665], ["H", "2i", 0.4244, 0.7226, 0.7262], ["H", "2i", 0.4964, 0.5268, 0.1746], ["O", "2i", 0.21, 0.4044, 0.0578], ["O", "2i", 0.3665, 0.4695, 0.6495], ["S", "2i", 0.1166, 0.4831, 0.6613], ["Br", "2i", 0.1123, -0.0024, 0.6633], ["Cl", "2i", 0.4193, 0.0796, 0.1621]], "relaxed_in": "r²SCAN+rVV10", "starting_structure": "a measured one from the Crystallography Open Database"}, "ground_state": {"method": "r²SCAN+rVV10", "program": "our DFT code", "energy_above_hull_meV_per_atom": 243, "magnetic_order": "none"}, "notes_on_the_results": {"notes": ["The basins leave out 2% of the cell, where the density is under 0.001 electrons per bohr³."]}, "run_times": {"this_property": ["Our DFT code, r²SCAN+rVV10 single point with Bader charges (66 atoms, 64 k-points): 75 s on 16 vCPUs (Intel Xeon)."]}}